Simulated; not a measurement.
{"series": "surface segregation, as the strain changes (dopant: Mg; its sublattice: cation sites; crystal: GaN; face: (10-10); cover: none)", "what_changes": "the strain", "about": "These values are gathered from the members' own records, and the series may have further members that aren't given here. A pair of members is compared in the methods that have both. The methods disagree on it if two put it in opposite orders, each by more than any stated margin, and it's otherwise too close to tell if one is within that margin. Signs are counted likewise. A percentage is null where the mean size is within the margin. Agreement between methods doesn't show that they're right.", "quantities": [{"quantity": "the segregation energy from a deep layer to the lowest site in the outermost layer of the atoms that it replaces, with any cover left in place, in eV", "methods_and_checks": ["Plane-wave PAW DFT on slabs in the DFT code, with no zero-point terms. The structures were relaxed with r²SCAN+rVV10, and any other method is a single point on those. This sort of step missed our check against measurements. Against 6 measured segregation enthalpies on Si(001) and Ge(001), r²SCAN+rVV10 was off by 0.29 eV on average (53% of their mean size), and too low in 4. On the same structures the error was 0.30 eV (53%) in HSE06-D3(BJ), 0.26 eV (47%) in rev-vdW-DF2, 0.28 eV (51%) in RPBE. Of 9 differences over 0.3 eV between those cases, r²SCAN+rVV10 had the right sign in 8, and was off by 0.39 eV (72%) on average. The references are all one laboratory's, from growth that may not have reached equilibrium, and no compound was checked. RPBE has no dispersion term, so can put a state that dispersion binds, as it does a large adsorbed molecule, far too high. The methods' agreement is therefore also counted without it. "], "members": [{"member": "strained by −3.0% in its plane", "note": "The program warned of one of its states in HSE06-D3(BJ).", "r²SCAN+rVV10": -1.22, "HSE06-D3(BJ)": -1.67, "rev-vdW-DF2": -0.84, "RPBE": -0.76}, {"member": "none", "note": "Its own record lists a doubt.", "r²SCAN+rVV10": -1.19, "HSE06-D3(BJ)": -1.58, "rev-vdW-DF2": -0.86, "RPBE": -0.84}, {"member": "strained by +3.0% in its plane", "note": "Its own record lists a doubt. The program warned of one of its states in HSE06-D3(BJ).", "r²SCAN+rVV10": -1.03, "HSE06-D3(BJ)": -1.41, "rev-vdW-DF2": -0.71, "RPBE": -0.7}], "agreement": {"margin": 0.03, "all methods but RPBE": {"on_each_member's_sign": {"agree": 3, "disagree": 0}, "on_each_pair's_order": {"agree": 2, "disagree": 0, "too_close_to_tell": 1}}, "all methods": {"on_each_member's_sign": {"agree": 3, "disagree": 0}, "on_each_pair's_order": {"agree": 2, "disagree": 1}}, "HSE06-D3(BJ) against r²SCAN+rVV10": {"on_each_member's_sign": {"agree": 3, "disagree": 0}, "on_each_pair's_order": {"agree": 2, "disagree": 0, "too_close_to_tell": 1}, "mean_difference": -0.407, "mean_absolute_difference_as_percent_of_the_mean_size": 35.5, "mean_absolute_difference_in_changes_between_members_as_percent_of_their_mean_size": 36.8}, "rev-vdW-DF2 against r²SCAN+rVV10": {"on_each_member's_sign": {"agree": 3, "disagree": 0}, "on_each_pair's_order": {"agree": 2, "disagree": 0, "too_close_to_tell": 1}, "mean_difference": 0.343, "mean_absolute_difference_as_percent_of_the_mean_size": 29.9, "mean_absolute_difference_in_changes_between_members_as_percent_of_their_mean_size": 31.6}, "RPBE against r²SCAN+rVV10": {"on_each_member's_sign": {"agree": 3, "disagree": 0}, "on_each_pair's_order": {"agree": 2, "disagree": 0, "too_close_to_tell": 1}, "mean_difference": 0.38, "mean_absolute_difference_as_percent_of_the_mean_size": 33.1, "mean_absolute_difference_in_changes_between_members_as_percent_of_their_mean_size": 68.4}}}, {"quantity": "the segregation energy from a deep layer to the lowest site in the second outermost layer of the atoms that it replaces, with any cover left in place, in eV", "methods_and_checks": ["Plane-wave PAW DFT on slabs in the DFT code, with no zero-point terms. The structures were relaxed with r²SCAN+rVV10, and any other method is a single point on those. This sort of step missed our check against measurements. Against 6 measured segregation enthalpies on Si(001) and Ge(001), r²SCAN+rVV10 was off by 0.29 eV on average (53% of their mean size), and too low in 4. On the same structures the error was 0.30 eV (53%) in HSE06-D3(BJ), 0.26 eV (47%) in rev-vdW-DF2, 0.28 eV (51%) in RPBE. Of 9 differences over 0.3 eV between those cases, r²SCAN+rVV10 had the right sign in 8, and was off by 0.39 eV (72%) on average. The references are all one laboratory's, from growth that may not have reached equilibrium, and no compound was checked. RPBE has no dispersion term, so can put a state that dispersion binds, as it does a large adsorbed molecule, far too high. The methods' agreement is therefore also counted without it. "], "members": [{"member": "strained by −3.0% in its plane", "note": "The program warned of one of its states in HSE06-D3(BJ).", "r²SCAN+rVV10": 0.01, "HSE06-D3(BJ)": -0.21, "rev-vdW-DF2": 0.06, "RPBE": 0.05}, {"member": "none", "note": "Its own record lists a doubt.", "r²SCAN+rVV10": 0.03, "HSE06-D3(BJ)": -0.35, "rev-vdW-DF2": 0.19, "RPBE": 0.16}, {"member": "strained by +3.0% in its plane", "note": "Its own record lists a doubt. The program warned of one of its states in HSE06-D3(BJ).", "r²SCAN+rVV10": 0.02, "HSE06-D3(BJ)": -0.34, "rev-vdW-DF2": 0.18, "RPBE": 0.16}], "agreement": {"margin": 0.03, "all methods but RPBE": {"on_each_member's_sign": {"agree": 0, "disagree": 3}, "on_each_pair's_order": {"agree": 0, "disagree": 2, "too_close_to_tell": 1}}, "all methods": {"on_each_member's_sign": {"agree": 0, "disagree": 3}, "on_each_pair's_order": {"agree": 0, "disagree": 2, "too_close_to_tell": 1}}, "HSE06-D3(BJ) against r²SCAN+rVV10": {"on_each_member's_sign": {"agree": 0, "disagree": 0, "too_close_to_tell": 3}, "on_each_pair's_order": {"agree": 0, "disagree": 0, "too_close_to_tell": 3}, "mean_difference": -0.32, "mean_absolute_difference_as_percent_of_the_mean_size": null, "mean_absolute_difference_in_changes_between_members_as_percent_of_their_mean_size": null}, "rev-vdW-DF2 against r²SCAN+rVV10": {"on_each_member's_sign": {"agree": 0, "disagree": 0, "too_close_to_tell": 3}, "on_each_pair's_order": {"agree": 0, "disagree": 0, "too_close_to_tell": 3}, "mean_difference": 0.123, "mean_absolute_difference_as_percent_of_the_mean_size": null, "mean_absolute_difference_in_changes_between_members_as_percent_of_their_mean_size": null}, "RPBE against r²SCAN+rVV10": {"on_each_member's_sign": {"agree": 0, "disagree": 0, "too_close_to_tell": 3}, "on_each_pair's_order": {"agree": 0, "disagree": 0, "too_close_to_tell": 3}, "mean_difference": 0.103, "mean_absolute_difference_as_percent_of_the_mean_size": null, "mean_absolute_difference_in_changes_between_members_as_percent_of_their_mean_size": null}}}]}